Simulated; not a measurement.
{"formula": "Ru2TiAl", "space_group": "Fm-3m", "property": "Mössbauer parameters", "of": {"nucleus": "99Ru"}, "method": {"name": "r²SCAN", "program": "dft", "known_error": "In our tests its isomer shifts missed 11 measured ones by 0.06 mm/s on average, of a range of 1.9."}, "notes": ["The parameters are for atoms at rest. Velocities are for the γ ray of 89.4 keV.", "The isomer shift is against Ru metal, from the density at the nucleus by a straight line that is fitted to the measured shifts of 11 sites. Four of those are complex ions, which we calculated in salts of our own choice."], "structure": {"cell": {"a": 6.053}, "sites": [["Ru", "8c", 0.25, 0.25, 0.25], ["Ti", "4a", 0, 0, 0], ["Al", "4b", 0.5, 0.5, 0.5]], "relaxed_in": "r²SCAN", "starting_structure": "a calculated one from the Open Quantum Materials Database"}, "values": {"sites": {"Ru": {"isomer_shift_mm_per_s": -0.23, "quadrupole_coupling_mm_per_s": 0}}}, "ground_state": {"method": "r²SCAN", "program": "dft", "energy_above_hull_meV_per_atom": 0, "magnetic_order": "none"}, "notes_on_the_results": {"notes": ["By Löwdin's projections, Ru's d orbitals hold 7.50 electrons. These counts move charge from anions to cations, so they compare only between sites with like neighbours, and to about 0.03 electron."]}, "run_times": {"this_property": ["r²SCAN single point with electric field gradients, 2 runs (4 atoms): 9 s (19×19×19 k-mesh) and 20 s (26×26×26 k-mesh) on 4 vCPUs (AMD EPYC).", "r²SCAN single point (4 atoms, 16×16×16 k-mesh): 9 s on 4 vCPUs (AMD EPYC).", "Together these used 2.5 vCPU-minutes."]}}